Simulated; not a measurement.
{"formula": "EuTa2O6", "space_group": "Pnma", "property": "electric field gradients and quadrupole couplings", "method": {"name": "r²SCAN", "program": "dft", "known_error": "In our tests on 74 crystals, none a known magnet or with a U, 83 quadrupole couplings lay typically 10% from the measured ones, but small ones can be far off, and in four salts with nearly degenerate d orbitals Fe's Mössbauer splittings were mostly 1.6 to 3 times too large."}, "notes": ["The gradients are for atoms at rest. Vzz is the tensor's principal value of largest size. A coupling is the size of eQVzz/h, for the isotope's tabulated quadrupole moment Q (Stone, IAEA, INDC(NDS)-0833, 2021). A site's number counts its element's sites in the structure's order.", "Spin–orbit coupling is left out, which can move the gradients at and beside Eu and Ta. In our tests it moved some heavy elements' by next to nothing, and Bi's in Bi₂Se₃ by over half.", "We haven't compared a gradient at Eu with measurement, so the known error doesn't cover it.", "The gradients are those of the magnetic state, whose order, uneven filling of the orbitals or slight distortion can give a site a gradient or an asymmetry that the structure's symmetry forbids. Where it makes a site's atoms differ, the largest is given. An NQR line leaves out the hyperfine field of that order, which would split it.", "The remaining notes are on the crystal's structure and ground state.", "r²SCAN can make the volume of a compound of divalent Eu 5% too small.", "r²SCAN puts europium's filled 4f states too high, so the real gap may be much wider than r²SCAN's.", "The ground state's band edges weren't searched for again with spin–orbit coupling, so its gap with that may be too wide. The ground state's two gaps alone don't show whether spin–orbit coupling has inverted the bands.", "r²SCAN can choose the wrong magnetic order, or give one to a crystal that really has none."], "structure": {"cell": {"a": 11.095, "b": 7.63, "c": 5.518}, "sites": [["Eu", "4c", 0.0425, 0.25, 0.0431], ["Ta", "8d", 0.1417, 0.5038, 0.54], ["O", "4c", 0.1458, 0.25, 0.4612], ["O", "4c", 0.3732, 0.25, 0.1428], ["O", "8d", 0.0238, 0.5373, 0.2774], ["O", "8d", 0.2122, 0.0518, 0.8665]], "relaxed_in": "r²SCAN", "starting_structure": "a measured one from the Crystallography Open Database"}, "values": {"sites": {"Eu": {"Vzz_1e21_V_per_m2": 13.7, "asymmetry": 0.01, "isotope": "151Eu", "quadrupole_coupling_size_MHz": 299, "highest_NQR_line_MHz": 89.6}, "Ta": {"Vzz_1e21_V_per_m2": -11.2, "asymmetry": 0.46, "isotope": "181Ta", "quadrupole_coupling_size_MHz": 861, "highest_NQR_line_MHz": 180}, "O1": {"Vzz_1e21_V_per_m2": -1.81, "asymmetry": 0.47, "Vzz_axis": "at 90° to its shortest bond (to Ta)", "isotope": "17O", "quadrupole_coupling_size_MHz": 1.12, "highest_NQR_line_MHz": 0.323}, "O2": {"Vzz_1e21_V_per_m2": 1.61, "asymmetry": 0.71, "Vzz_axis": "along b", "isotope": "17O", "quadrupole_coupling_size_MHz": 0.997, "highest_NQR_line_MHz": 0.277}, "O3": {"Vzz_1e21_V_per_m2": -1.29, "asymmetry": 0.5, "Vzz_axis": "at 83° to its shortest bond (to Ta)", "isotope": "17O", "quadrupole_coupling_size_MHz": 0.798, "highest_NQR_line_MHz": 0.229}, "O4": {"Vzz_1e21_V_per_m2": -2.31, "asymmetry": 0.55, "Vzz_axis": "at 81° to its shortest bond (to Ta)", "isotope": "17O", "quadrupole_coupling_size_MHz": 1.43, "highest_NQR_line_MHz": 0.408}}}, "ground_state": {"method": "r²SCAN", "program": "dft", "energy_above_hull_meV_per_atom": 0, "magnetic_order": "antiferromagnetic"}, "notes_on_the_results": {"notes": ["By Löwdin's projections, O1's p orbital along the axis of Vzz holds 1.69 electrons, and the two across it 1.64 each on average; O2's p orbital along the axis of Vzz holds 1.62 electrons, and the two across it 1.67 each on average; O4's p orbital along the axis of Vzz holds 1.68 electrons, and the two across it 1.63 each on average. These counts move charge from anions to cations, so they compare only between sites with like neighbours, and to about 0.03 electron. In our tests an imbalance of under 0.2 electron followed the gradient poorly."]}, "run_times": {"this_property": ["r²SCAN single point with electric field gradients (36 atoms, 96 k-points, spin-polarised): 2.5 min on 16 vCPUs (AMD EPYC).", "r²SCAN single point (36 atoms, 96 k-points, spin-polarised): 2.8 min on 16 vCPUs (AMD EPYC).", "Together these used 85 vCPU-minutes."]}}